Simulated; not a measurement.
{"title": "On fluorinated bixbyite In₂O₃(111), with 3.4 F per nm², Al(C₂H₅)₃ hands one C₂H₅ to one In atom, and leaves with one of the surface's halogen atoms", "sort": "barrier of a ligand exchange", "process": "A model of a step in thermal atomic layer etching. Materials and reagents are varied systematically, so this pair needn't be a known or workable etch.", "equation": "F* + Al(C₂H₅)₃ → C₂H₅* + AlF(C₂H₅)₂", "notation": "A star marks what is bound to the surface. Each gas is the one written molecule, though some would condense or form dimers, as those of Al and Ga do strongly.", "surface": "fluorinated bixbyite In₂O₃(111), with 3.4 F per nm². The reacting atom is one of the top In atoms, chosen for its bonds to F. It starts with 3 O and 3 F as neighbours, of which no F is terminal. Only paths that hand the ligand to that atom were searched.", "series": [{"series": "On fluorides and fluorinated surfaces, Al(C₂H₅)₃ hands one C₂H₅ to a metal atom, and leaves with one of the surface's halogen atoms", "what_changes": "the surface", "here": "fluorinated bixbyite In₂O₃(111), with 3.4 F per nm²"}, {"series": "On fluorinated bixbyite In₂O₃(111), with 3.4 F per nm², AlL₃ hands one L to one In atom, and leaves with one of the surface's halogen atoms", "what_changes": "the ligand L", "here": "C₂H₅"}], "method": {"slab": "The slab was cut from the bulk crystal, with 3 trilayers, of which the lowest is held. Some of the top layer's O were each exchanged for two F, at places that were sought with the learned potential PET-MAD and ranked in r²SCAN+rVV10. Its back has the same ending, which is held too. For this record DFT relaxed all but the 43 held atoms of the slab's 126 (In₄₈O₆₆F₁₂), in a periodic cell of 14.32 by 14.32 Å at 120° (1.78 nm²) that is 25 Å high.", "dft": "Plane-wave PAW DFT, with a cutoff of 570 eV (around which the plane waves fade out), a 2×2 mesh of k-points shifted from Γ by 0.5 and 0.5 of a step, Gaussian smearing of 0.02 eV and a dipole correction. Each gas is one molecule in a box, at the same cutoff. Structures were converged on r²SCAN+rVV10's own forces, to 0.03 eV/Å unless a doubt says otherwise, by our optimiser, in which a learned potential only chooses the next point. Each energy is then a single point with a search for lower electronic states, magnetic ones included. The values in HSE06-D3(BJ), rev-vdW-DF2 and RPBE are such single points on r²SCAN+rVV10's structures, and not those methods' own minima or saddles. RPBE has no dispersion term, so can put a state that dispersion binds, as it does a large adsorbed molecule, far too high.", "search": "Paths were searched with the potential PET-MAD (PET-MAD-S 1.6, learned from r²SCAN without spin), with D3(BJ) added. From 36 choices of reacting atoms it relaxed 310 poses with the bonds half made, tried to climb from 68 of them to saddles, and drove the bonds from 20 other starts, and found 39 paths, repeats included. The choices were of these sorts: Al goes to a bridging F of the same In atom; Al goes to a bridging F that isn't bonded to that In atom. 5 of the lowest paths were then tried in DFT. The record gives one that runs downhill from the gas if there is one, and otherwise the lowest, preferring those without side reactions. Each saddle has a negative curvature in DFT, and was followed down on both sides. A lower path, or another reaction altogether, may exist. Any barrier between the gas and the path's start wasn't searched for in DFT. Where a path's products lie above its saddle, it was ranked mostly by their energy in the potential. The potential also searched for deeper bound states, from about 30 starts in which the ligand had already passed. In r²SCAN+rVV10, none had a rise to the products over 0.1 eV above the path's largest. DFT relaxed the adsorbed complex from a given start, which came from a separate calculation of this gas's adsorption anywhere on this face.", "zero_point_terms": "They are harmonic, from the vibrations of 16 atoms at and around the reacting bonds, with all the others held. None is given for a value whose free molecule isn't wholly among those atoms.", "warnings": "The optimiser's points go through the program's interface for dynamics, which can warn of a trajectory's energy whenever the search jumps to an unrelated structure. A real change of electronic state at a given structure shows against its single point, and is then listed as a doubt."}, "known_errors": ["This sort missed our check against the temperatures at which chlorosilanes begin to exchange Cl for F on fluoride powders, which tests only an order. Over 14 cases, the path's highest point over the free reagent in r²SCAN+rVV10 put 16 of 22 like pairs (73%) in the measured order, where the mark was 75% and chance gives 50%. No other reagent or sort of surface was tested. Si(CH₃)₄, which doesn't react, lay above SiCl₄ on 5 of the 5 fluorides that have both values, where the mark was 5 of 6. No single step's measured barrier was found.", "A search with twice the effort and another seed led DFT to a highest saddle or a product over 0.1 eV lower in 8 of 28 repeated cases (by up to 1.19 eV), and to another sort of outcome in 3. On bare oxides alone, it found a lower one in 4 of 7. A finer k-mesh changed 14 cases' energies by 0.003 eV on average (0.4% of their mean size), and by at most 0.01.", "Molecules and crystals passed our check of the changes between like cases, against measured or tabulated enthalpies, which include the vibrations that these energies lack. r²SCAN+rVV10's mean errors, with their shares of the enthalpies' mean size, were 0.17 eV (5%) for 19 sublimations of halides, 0.10 eV (9%) for 13 gaseous dimers and adducts, 0.31 eV (33%) for 9 gas reactions that each exchange two to four F for Cl (half of it from InF₃ alone) and 0.33 eV (35%) for 4 reactions that form gaseous acetylacetonates. In the first two groups its values mostly lie above the enthalpies. On r²SCAN+rVV10's structures the four shares were 4, 8, 50 and 52% in HSE06-D3(BJ); 11, 10, 39 and 46% in rev-vdW-DF2; 43, 42, 41 and 53% in RPBE; 4, 5, 35 and 24% in ωB97M-V.", "Energies are electronic ones, extrapolated to no smearing, with no zero-point, thermal or entropy terms and no spin–orbit coupling. They hold for this slab and coverage, and the slab's size wasn't varied for this case."], "doubts": ["Some of these results are doubtful; see the notes after them."], "reacting_bonds": {"site_and_mechanism": "Al goes to a bridging F of the same In atom", "bonds_to_form": ["C128–In102", "Al127–F123"], "bonds_to_break": ["Al127–C128"], "bonds_free_to_break_or_stay": ["F123–In102"]}, "outcome": "One saddle was found on the path. The step's largest rise is from the path's end to the products apart.", "values": [{"quantity": "barrier", "definition": "The energy of the saddle less that of the adsorbed complex. The path itself starts 1.27 eV above the latter, and no barrier between those two was calculated.", "eV": {"r²SCAN+rVV10": 1.62, "HSE06-D3(BJ)": 1.63, "rev-vdW-DF2": 1.38, "RPBE": 1.15}, "agreement": "The slab's 3 methods with dispersion span 0.25 eV, or 15% of r²SCAN+rVV10's value.", "zero_point_term_to_add_eV": {"r²SCAN+rVV10": -0.02}}, {"quantity": "saddle's energy from the gas", "definition": "The energy of the saddle less that of the reactants apart. It's negative where the saddle lies below the gas's level.", "eV": {"r²SCAN+rVV10": -0.66, "HSE06-D3(BJ)": -0.7, "rev-vdW-DF2": -0.41, "RPBE": 1.03}, "agreement": "The slab's 3 methods with dispersion agree on the sign, and span 0.29 eV, or 44% of r²SCAN+rVV10's value. RPBE, without dispersion, has the opposite sign to r²SCAN+rVV10."}, {"quantity": "reverse barrier", "definition": "The energy of the saddle less that of the path's end.", "eV": {"r²SCAN+rVV10": 2.12, "HSE06-D3(BJ)": 2.19, "rev-vdW-DF2": 1.9, "RPBE": 1.47}, "agreement": "The slab's 3 methods with dispersion span 0.29 eV, or 14% of r²SCAN+rVV10's value.", "zero_point_term_to_add_eV": {"r²SCAN+rVV10": -0.04}}, {"quantity": "largest rise", "definition": "Each method's own largest rise from one state to a later one, between the reactants and the products, among the states that it calculated. In r²SCAN+rVV10 it's from the path's end to the products apart.", "eV": {"r²SCAN+rVV10": 2.59, "HSE06-D3(BJ)": 2.58, "rev-vdW-DF2": 2.04, "RPBE": 1.15}, "agreement": "The slab's 3 methods with dispersion span 0.55 eV, or 21% of r²SCAN+rVV10's value."}, {"quantity": "adsorption energy", "definition": "The energy of the adsorbed complex less that of the reactants apart. It's negative where the gas binds. That state is a chemically bound adduct, with Al127–O114 formed.", "eV": {"r²SCAN+rVV10": -2.27, "HSE06-D3(BJ)": -2.33, "rev-vdW-DF2": -1.79, "RPBE": -0.13}, "agreement": "The slab's 3 methods with dispersion agree on the sign, and span 0.54 eV, or 24% of r²SCAN+rVV10's value. RPBE, without dispersion, has the same sign as r²SCAN+rVV10."}, {"quantity": "reaction energy", "definition": "The energy of the products apart less that of the reactants apart. It's negative where the step releases energy. The surface after was relaxed from this path's end, and may not be in its lowest form.", "eV": {"r²SCAN+rVV10": -0.19, "HSE06-D3(BJ)": -0.3, "rev-vdW-DF2": -0.27, "RPBE": 0.1}, "agreement": "The slab's 3 methods with dispersion agree on the sign, and span 0.11 eV, or 58% of r²SCAN+rVV10's value. RPBE, without dispersion, has the opposite sign to r²SCAN+rVV10."}, {"quantity": "reaction energy before anything leaves", "definition": "The energy of the path's end less that of the reactants apart.", "eV": {"r²SCAN+rVV10": -2.78, "HSE06-D3(BJ)": -2.88, "rev-vdW-DF2": -2.31, "RPBE": -0.44}, "agreement": "The slab's 3 methods with dispersion agree on the sign, and span 0.57 eV, or 21% of r²SCAN+rVV10's value. RPBE, without dispersion, has the same sign as r²SCAN+rVV10."}, {"quantity": "desorption energy of what leaves", "definition": "The energy of the products apart less that of the path's end. It includes the surface's relaxation afterwards, and no barrier to it was searched for.", "eV": {"r²SCAN+rVV10": 2.59, "HSE06-D3(BJ)": 2.58, "rev-vdW-DF2": 2.04, "RPBE": 0.54}, "agreement": "The slab's 3 methods with dispersion agree on the sign, and span 0.55 eV, or 21% of r²SCAN+rVV10's value. RPBE, without dispersion, has the same sign as r²SCAN+rVV10."}], "notes": ["Where two minima follow each other on the path, the saddle between them wasn't located. They can differ in conformation or in bonding.", "The bond Al127–F123 is already made at the path's start, so the reagent is chemically bound there, and any barrier to that bond's forming is unknown.", "No rate is given, since the barrier or the vibrations that were calculated don't support one."], "states": {"about": "All of these are r²SCAN+rVV10's, unless a key names another method. An atom's number is its place in the cell, and a bonded neighbour is any atom within about 1.3 times the sum of the covalent radii, which at a saddle can be a mere contact. Energies count from the surface before the step, with any arriving gas far away. An imaginary wavenumber is from DFT's curvature along a direction that the optimiser's model gave, so its size is a lower limit. Stiff vibrations are the harmonic ones above 1300 cm⁻¹, of the atoms around the reacting bonds alone. A slab's gap and edges are those of the whole thin slab at its k-points, surface states and underside included, so they aren't the material's own. Those points omit Γ, so they can overstate even the slab's gap, and serve only to compare states. Where a molecule has no bound empty level, its LUMO is a state of its box. The dipole is the whole cell's, and is positive where its positive end is on top.", "in_order": [{"state": "the surface before the step", "is": "a minimum", "lengths_Å": {"F123–In102": 2.22}, "bonded_neighbours_Å": {"In102": "O85 2.11, O86 2.11, O84 2.11, F122 2.22, F123 2.22, F121 2.22", "F123": "In102 2.22, In110 2.29, In99 2.45"}, "bader_charges_e": {"In102": 2.03, "F123": -0.78}, "gap_eV": {"r²SCAN+rVV10": 1.99, "HSE06-D3(BJ)": 2.96}, "band_edges_from_the_vacuum_eV": {"r²SCAN+rVV10": {"highest_filled": -7.25, "lowest_empty": -5.26}, "HSE06-D3(BJ)": {"highest_filled": -7.94, "lowest_empty": -4.98}}, "dipole_e_Å": 0.04}, {"state": "the arriving gas", "is": "a molecule of AlC₆H₁₅", "lengths_Å": {"Al127–C128": 1.96}, "stiff_vibrations_per_cm": [1432, 2977, 3009], "bonded_neighbours_Å": {"Al127": "C142 1.96, C128 1.96, C135 1.96", "C128": "H131 1.10, H130 1.10, C129 1.53, Al127 1.96"}, "bader_charges_e": {"Al127": 2.32, "C128": -0.7}, "homo_lumo_gap_eV": {"r²SCAN+rVV10": 5.06, "HSE06-D3(BJ)": 5.73}}, {"state": "the adsorbed complex", "is": "a minimum off the path, the lowest that was found with the gas whole, which may lie at another site", "energy_eV": -2.27, "lengths_Å": {"Al127–C128": 2.23, "Al127–O114": 1.83, "C128–In98": 2.37}, "stiff_vibrations_per_cm": [1449, 2931, 3049], "bonded_neighbours_Å": {"In98": "O93 2.11, O94 2.23, O91 2.26, O74 2.30, O114 2.30, C128 2.37", "O114": "Al127 1.83, In99 2.18, In104 2.18, In98 2.30", "Al127": "O114 1.83, C142 1.96, C135 1.97, C128 2.23", "C128": "H131 1.09, H130 1.11, C129 1.53, Al127 2.23, In98 2.37"}, "bader_charges_e": {"In98": 1.84, "O114": -1.46, "Al127": 2.41, "C128": -0.59, "sum over the atoms from the gas": 0.31}, "gap_eV": {"r²SCAN+rVV10": 0.97, "HSE06-D3(BJ)": 1.8}, "dipole_e_Å": 0.16, "other_bonds_since_the_reactants": "In98–C128 and O114–Al127 formed"}, {"state": "the path's start", "is": "a minimum", "energy_eV": -1.01, "lengths_Å": {"C128–In102": 3.96, "Al127–F123": 1.99, "Al127–C128": 1.97, "F123–In102": 2.27}}, {"state": "intermediate 1", "is": "a minimum", "energy_eV": -0.69, "lengths_Å": {"C128–In102": 2.51, "Al127–F123": 1.83, "Al127–C128": 2.11, "F123–In102": 2.62}}, {"state": "the saddle", "is": "a saddle", "energy_eV": -0.66, "lengths_Å": {"C128–In102": 2.32, "Al127–F123": 1.78, "Al127–C128": 2.31, "F123–In102": 2.8}, "angles_deg": {"Al127–C128–In102": 98, "F123–In102–C128": 71, "C128–Al127–F123": 93, "In102–F123–Al127": 97}, "imaginary_wavenumber_per_cm": 66, "stiff_vibrations_per_cm": [1482, 2873, 3052], "bonded_neighbours_Å": {"In102": "O86 2.14, O85 2.16, O84 2.17, C128 2.32, F122 2.45, F121 2.46", "F123": "Al127 1.78, In99 2.34, In110 2.45", "Al127": "F123 1.78, C135 1.95, C142 1.96, C128 2.31, H131 1.99", "C128": "H130 1.09, H131 1.11, C129 1.55, Al127 2.31, In102 2.32"}, "bader_charges_e": {"In102": 1.79, "F123": -0.9, "Al127": 2.41, "C128": -0.54}, "gap_eV": {"r²SCAN+rVV10": 1.44, "HSE06-D3(BJ)": 2.3}, "dipole_e_Å": 0.5, "other_bonds_since_the_reactants": "Al127–H131 formed"}, {"state": "the path's end", "is": "a minimum", "energy_eV": -2.78, "lengths_Å": {"C128–In102": 2.18, "Al127–F123": 1.72, "Al127–C128": 4.65, "F123–In102": 4.09}, "stiff_vibrations_per_cm": [1444, 3058, 3116], "bonded_neighbours_Å": {"In102": "O86 2.11, O85 2.18, O84 2.18, C128 2.18, F122 2.50, F121 2.51", "F123": "Al127 1.72, In99 2.42", "Al127": "F123 1.72, O114 1.80, C142 1.95, C135 2.07", "C128": "H131 1.09, H130 1.09, C129 1.52, In102 2.18"}, "bader_charges_e": {"In102": 1.67, "F123": -0.88, "Al127": 2.47, "C128": -0.3}, "gap_eV": {"r²SCAN+rVV10": 1.74, "HSE06-D3(BJ)": 2.54}, "dipole_e_Å": 0.4, "other_bonds_since_the_reactants": "In98–C135 and O114–Al127 formed, and In110–F123 parted"}, {"state": "the surface after the step", "is": "a minimum", "lengths_Å": {"C128–In102": 2.2}, "stiff_vibrations_per_cm": [1456, 3015, 3079], "bonded_neighbours_Å": {"In102": "O86 2.12, O85 2.18, O84 2.19, C128 2.20, F122 2.44, F121 2.47", "C128": "H130 1.09, H131 1.10, C129 1.52, In102 2.20"}, "bader_charges_e": {"In102": 1.72, "C128": -0.32}, "gap_eV": {"r²SCAN+rVV10": 1.83, "HSE06-D3(BJ)": 2.63}, "band_edges_from_the_vacuum_eV": {"r²SCAN+rVV10": {"highest_filled": -6.82, "lowest_empty": -4.99}, "HSE06-D3(BJ)": {"highest_filled": -7.35, "lowest_empty": -4.72}}, "dipole_e_Å": 0.28}, {"state": "the leaving gas", "is": "a molecule of AlC₄H₁₀F", "lengths_Å": {"Al127–F123": 1.66}, "bonded_neighbours_Å": {"F123": "Al127 1.66", "Al127": "F123 1.66, C135 1.95, C142 1.95"}, "bader_charges_e": {"F123": -0.89, "Al127": 2.39}, "homo_lumo_gap_eV": {"r²SCAN+rVV10": 5.49, "HSE06-D3(BJ)": 6.04}}]}, "structures": {"about": "Positions in Å of the reacting groups and the atoms that hold them, with the vacuum along +z. The minima and saddles are r²SCAN+rVV10's. The slab is periodic in its plane, so two bonded atoms may be printed a cell apart.", "the path's start": "O84 15.99 0.94 12.34; O85 14.36 -1.93 12.33; O86 12.62 0.95 12.27; In98 19.72 -2.72 13.01; In99 17.88 -0.02 13.08; In102 14.28 0.01 13.14; In110 15.91 -3.15 13.48; O114 19.73 -0.77 13.74; F121 14.27 1.88 14.28; F122 12.62 -0.92 14.27; F123 15.78 -0.96 14.55; Al127 15.92 -0.80 16.53; C128 14.02 -0.62 17.04; C129 13.26 -1.96 17.09; H130 13.49 0.09 16.39; H131 13.98 -0.15 18.03; H132 13.38 -2.54 16.16; H133 12.19 -1.84 17.26; H134 13.65 -2.60 17.89; C135 16.82 -2.52 16.92; C136 18.33 -2.52 16.64; H137 16.35 -3.40 16.46; H138 16.66 -2.68 18.00; H139 18.55 -2.27 15.59; H140 18.80 -3.49 16.84; H141 18.85 -1.77 17.23; C142 17.12 0.75 16.79; C143 16.53 2.16 16.75; H144 18.00 0.70 16.13; H145 17.54 0.58 17.79; H146 15.93 2.33 15.84; H147 17.27 2.96 16.80; H148 15.82 2.32 17.56", "the saddle": "O84 15.94 0.89 12.46; O85 14.37 -1.86 12.46; O86 12.72 0.92 12.42; In98 19.71 -2.72 12.96; In99 17.88 -0.01 13.06; In102 14.29 0.01 13.55; In110 15.93 -3.17 13.38; O114 19.71 -0.79 13.76; F121 14.37 2.32 14.39; F122 12.28 -1.16 14.32; F123 16.59 -1.17 14.63; Al127 16.25 -0.78 16.34; C128 14.13 0.00 15.86; C129 13.43 -1.08 16.72; H130 13.42 0.82 15.74; H131 14.85 0.62 16.44; H132 13.64 -2.10 16.40; H133 12.35 -0.95 16.68; H134 13.73 -1.01 17.77; C135 16.19 -2.53 17.21; C136 17.64 -2.96 17.52; H137 15.72 -3.28 16.57; H138 15.60 -2.52 18.13; H139 18.26 -2.96 16.62; H140 17.68 -3.97 17.93; H141 18.11 -2.29 18.25; C142 17.38 0.68 16.98; C143 16.76 2.07 17.18; H144 18.23 0.76 16.29; H145 17.81 0.34 17.93; H146 16.32 2.47 16.27; H147 17.50 2.81 17.51; H148 15.97 2.06 17.94", "the path's end": "O84 15.98 0.98 12.36; O85 14.37 -1.93 12.38; O86 12.73 0.91 12.39; In98 19.73 -2.76 13.08; In99 17.81 0.04 13.09; In102 14.34 -0.01 13.41; In110 15.87 -3.21 13.41; O114 19.81 -0.59 13.73; F121 14.35 2.30 14.40; F122 12.34 -1.15 14.39; F123 17.85 -0.84 15.35; Al127 19.56 -1.07 15.44; C128 14.96 -0.34 15.47; C129 15.14 -1.78 15.93; H130 14.12 0.12 15.99; H131 15.85 0.26 15.68; H132 16.05 -2.25 15.51; H133 14.27 -2.41 15.72; H134 15.32 -1.84 17.01; C135 19.89 -3.11 15.53; C136 21.35 -3.52 15.84; H137 19.31 -3.98 15.20; H138 19.36 -2.93 16.49; H139 21.79 -4.04 14.99; H140 21.41 -4.21 16.69; H141 21.99 -2.66 16.06; C142 20.56 -0.13 16.82; C143 20.09 1.31 17.06; H144 21.63 -0.13 16.56; H145 20.50 -0.70 17.75; H146 20.27 1.93 16.18; H147 20.62 1.78 17.90; H148 19.02 1.36 17.28"}, "notes_on_the_results": {"doubts": ["The path's start lies 1.27 eV above the adsorbed complex. No path up to it was converged, so a higher saddle may lie there.", "Another proposed path, which might be lower, came to nothing in DFT. The path has a hump, at which no saddle was found.", "DFT also converged a saddle 0.32 eV lower, on a proposed path that it didn't follow. That may belong to only a part of the step or lead to a poorer product, or the barrier may be that much lower.", "In the adsorbed complex, from which the barrier counts, the gas is bonded to In98 and O114 and not to the reacting site. In r²SCAN+rVV10 1.27 eV of that value is its move from there to the path's start."]}, "run_times": ["search for a molecule's low forms with the learned potential OrbMol-v2, 2 runs (16 to 22 atoms): 86 to 101 s each on 8 vCPUs (AMD EPYC).", "search for the step's paths with the learned potential PET-MAD and D3(BJ) (148 atoms): 22,037 s on 16 vCPUs (AMD EPYC).", "r²SCAN+rVV10 relaxation, with the learned potential PET-MAD choosing the steps, 14 runs (126 to 148 atoms): 103 to 1,938 s each on 16 vCPUs (AMD EPYC, Intel Xeon, Intel Xeon Platinum 8488C).", "r²SCAN+rVV10 single point, with a search for lower electronic states, 18 runs (126 to 148 atoms): 194 to 887 s each on 16 vCPUs (AMD EPYC, AMD EPYC 9755, Intel Xeon 6975P-C, Intel Xeon Platinum 8488C).", "r²SCAN+rVV10 relaxation of a molecule in the DFT code, with the learned potential PET-MAD choosing the steps, 3 runs (16 to 22 atoms): 40 to 105 s each on 8 vCPUs (AMD EPYC, Intel Xeon, Intel Xeon 6975P-C).", "r²SCAN+rVV10 single point of a molecule in the DFT code, with a search for lower electronic states, 5 runs (16 to 22 atoms): 48 to 114 s each on 8 vCPUs (AMD EPYC, AMD EPYC 9755, Intel Xeon).", "r²SCAN+rVV10 search for saddles and their ends in the DFT code, with the learned potential PET-MAD choosing the steps (148 atoms): 28,733 s on 16 vCPUs (Intel Xeon).", "rev-vdW-DF2 single point of a molecule in the DFT code, with a search for lower electronic states, 4 runs (16 to 22 atoms): 55 to 99 s each on 8 vCPUs (AMD EPYC, Intel Xeon).", "RPBE single point of a molecule in the DFT code, with a search for lower electronic states, 4 runs (16 to 22 atoms): 22 to 29 s each on 8 vCPUs (AMD EPYC, Intel Xeon).", "HSE06-D3(BJ) single point of a molecule in the DFT code, with a search for lower electronic states (22 atoms): 39 s on 16 vCPUs (AMD EPYC).", "HSE06-D3(BJ) single point of a molecule in the DFT code, with a search for lower electronic states (16 atoms): 125 s on 8 vCPUs (Intel Xeon).", "rev-vdW-DF2 single point, with a search for lower electronic states, 4 runs (126 to 148 atoms): 131 to 554 s each on 16 vCPUs (AMD EPYC, AMD EPYC 9755).", "RPBE single point, with a search for lower electronic states, 4 runs (126 to 148 atoms): 143 to 574 s each on 16 vCPUs (AMD EPYC, AMD EPYC 9755).", "HSE06-D3(BJ) single point, with a search for lower electronic states, 2 runs (126 atoms): 31 to 32 s each on one H200.", "rev-vdW-DF2 single points on 4 structures in the DFT code, with a search for lower electronic states (148 atoms): 1,211 s on 16 vCPUs (AMD EPYC).", "RPBE single points on 4 structures in the DFT code, with a search for lower electronic states (148 atoms): 830 s on 16 vCPUs (AMD EPYC).", "HSE06-D3(BJ) single points on 4 structures in the DFT code, with a search for lower electronic states (148 atoms): 148 s on one H100.", "r²SCAN+rVV10 force constants by finite differences in the DFT code, 6 runs (126 to 148 atoms): 1,805 to 4,782 s each on 16 vCPUs (AMD EPYC, Intel Xeon, Intel Xeon 6975P-C).", "r²SCAN+rVV10 force constants by finite differences in the DFT code, 2 runs (16 to 22 atoms): 202 to 989 s each on 8 vCPUs (Intel Xeon).", "search for bound states with the learned potential PET-MAD and D3(BJ) (148 atoms): 305 s on 16 vCPUs (Intel Xeon).", "HSE06-D3(BJ) single point, with a search for lower electronic states (148 atoms): 46 s on one H100.", "ωB97M-V single point, with a search for lower electronic states (126 atoms): 99 s on one H200.", "search for low forms with the learned potential PET-MAD and D3(BJ) (132 atoms): 951 s on 16 vCPUs (AMD EPYC).", "HSE06-D3(BJ) single point, with a search for lower electronic states (132 atoms): 2,469 s on 32 vCPUs (Intel Xeon).", "ωB97M-V single point, with a search for lower electronic states (132 atoms): 5,065 s on 32 vCPUs (Intel Xeon).", "r²SCAN+rVV10 relaxation of a molecule in the DFT code, with the learned potential OrbMol-v2 choosing the steps, 2 runs (16 to 22 atoms): 45 to 56 s each on 16 vCPUs (AMD EPYC).", "HSE06-D3(BJ) single point of a molecule in the DFT code, with a search for lower electronic states, 2 runs (16 to 22 atoms): 11 to 19 s each on one H200.", "ωB97M-V single point of a molecule in the DFT code, with a search for lower electronic states, 2 runs (16 to 22 atoms): 24 to 29 s each on one H200."]}